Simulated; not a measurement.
{"formula": "Ag2AuAlF6", "space_group": "C2/m", "property": "Seebeck coefficient against doping and temperature", "of": {"carriers": "holes"}, "method": {"name": "Boltzmann equation at a constant relaxation time, on r²SCAN's bands with spin–orbit coupling", "program": "The DFT code and BoltzTraP2 26.3.1", "known_error": "In our only tests with gaps over 1 eV in r²SCAN, on three oxides and TiCoSb, whose gaps reach 2.2 eV, it fell short of all 14 measured coefficients, typically by a third."}, "notes": ["BoltzTraP2 interpolated the bands from 361 k-points that symmetry leaves distinct, and misses further points near the edges by about 1 meV.", "Each mass is that of one parabolic band with as many holes and the same conductivity or Seebeck coefficient.", "The values without an axis are for grains of all orientations side by side. In so low a symmetry the axes are the conductivity's principal ones, which are found anew at each doping and temperature.", "While one sign of carrier conducts, the coefficient depends on how the relaxation time changes with energy, and not on its length. The second set of values has scattering in proportion to the density of states, which in doped crystals missed measurements by more, nearly always falling short, and sometimes had the wrong sign.", "Doping only moves the Fermi level in the static crystal's bands, which is crude at 10²¹ per cm³. Phonon drag and polarons are left out, and whether the crystal can be so doped or so heated isn't calculated.", "The remaining notes are on the crystal's structure and ground state.", "r²SCAN puts Cu's and Ag's filled d levels too high, so such a compound's gap is typically 1 to 2 eV too narrow, and can close."], "caution": "Some of these results are doubtful; see the notes after them.", "values": {"net_doping_per_cm3": [1e+18, 1e+19, 1e+20, 1e+21], "seebeck_coefficient_microvolt_per_K": {"300 K": [755, 557, 361, 182], "600 K": [832, 634, 436, 239], "900 K": [857, 659, 461, 262]}, "seebeck_coefficient_with_scattering_by_density_of_states_microvolt_per_K": {"300 K": [671, 473, 278, 111], "600 K": [803, 605, 408, 224], "900 K": [845, 658, 460, 267]}, "seebeck_coefficient_by_axis_microvolt_per_K": {"best conducting": {"300 K": [758, 560, 364, 184], "600 K": [832, 634, 435, 238], "900 K": [854, 656, 457, 257]}, "second": {"300 K": [721, 523, 326, 142], "600 K": [864, 666, 467, 268], "900 K": [879, 682, 483, 283]}, "third": {"300 K": [806, 608, 412, 227], "600 K": [799, 601, 403, 207], "900 K": [836, 641, 443, 246]}}, "conductivity_over_relaxation_time_1e18_per_ohm_m_s": {"300 K": [0.0068, 0.068, 0.67, 6.0], "600 K": [0.0048, 0.048, 0.47, 4.5], "900 K": [0.0039, 0.039, 0.39, 3.7]}, "conductivity_over_relaxation_time_by_axis_1e18_per_ohm_m_s": {"best conducting": {"300 K": [0.012, 0.12, 1.2, 10], "600 K": [0.0083, 0.083, 0.83, 7.9], "900 K": [0.0067, 0.067, 0.67, 6.4]}, "second": {"300 K": [0.0056, 0.056, 0.54, 4.3], "600 K": [0.0031, 0.031, 0.31, 3.1], "900 K": [0.0028, 0.028, 0.28, 2.8]}, "third": {"300 K": [0.0031, 0.031, 0.31, 3.2], "600 K": [0.0029, 0.029, 0.29, 2.6], "900 K": [0.0021, 0.021, 0.21, 1.9]}}, "undoped_seebeck_coefficient_microvolt_per_K": {"900 K": -743}, "undoped_seebeck_coefficient_with_scattering_by_density_of_states_microvolt_per_K": {"900 K": -991}, "undoped_seebeck_coefficient_by_axis_microvolt_per_K": {"best conducting": {"900 K": -931}, "second": {"900 K": -748}, "third": {"900 K": -44}}, "undoped_conductivity_over_relaxation_time_1e18_per_ohm_m_s": {"900 K": 0.00026}, "undoped_conductivity_over_relaxation_time_by_axis_1e18_per_ohm_m_s": {"best conducting": {"900 K": 0.00045}, "second": {"900 K": 0.00019}, "third": {"900 K": 0.00012}}, "undoped_carriers_of_each_sign_per_cm3": {"900 K": 9600000000000000.0}, "fermi_level_below_the_valence_band_top_eV": {"300 K": [-0.16, -0.1, -0.04, 0.03], "600 K": [-0.39, -0.27, -0.15, -0.03], "900 K": [-0.63, -0.45, -0.27, -0.09]}, "conductivity_mass_in_electron_masses": {"300 K": [4.1, 4.1, 4.2, 4.7], "600 K": [5.9, 5.9, 5.9, 6.3], "900 K": [7.3, 7.3, 7.3, 7.6]}, "seebeck_mass_in_electron_masses": {"300 K": [7.6, 7.6, 7.7, 8.2], "600 K": [6.9, 6.9, 6.9, 6.7], "900 K": [5.6, 5.6, 5.6, 5.4]}, "highest_power_factor_over_relaxation_time_1e10_W_per_m_K2_s": {"300 K": 20, "600 K": 26, "900 K": 25}, "doping_at_that_power_factor_per_cm3": {"300 K": 1e+21, "600 K": 1e+21, "900 K": 1e+21}, "seebeck_coefficient_at_that_power_factor_microvolt_per_K": {"300 K": 182, "600 K": 239, "900 K": 262}, "gap_of_these_bands_eV": 1.78}, "structure": {"cell": {"a": 6.937, "b": 8.334, "c": 5.043, "beta": 111.84}, "sites": [["Ag", "4g", 0, 0.1757, 0], ["Au", "2c", 0, 0, 0.5], ["Al", "2d", 0, 0.5, 0.5], ["F", "4i", 0.3141, 0, 0.6873], ["F", "8j", 0.149, 0.3477, 0.7383]], "relaxed_in": "r²SCAN", "starting_structure": "a calculated one from the Alexandria database"}, "ground_state": {"method": "r²SCAN", "program": "dft", "energy_above_hull_meV_per_atom": 47, "magnetic_order": "none"}, "notes_on_the_results": {"notes": ["The bands have a gap of 1.78 eV, against a gap of 1.80 eV without spin–orbit coupling.", "Within 0.3 eV of their top, the valence bands have maxima at a point near k = (0.19, 0, 0.17) (2 valleys) and at the zone-boundary point k = (1, 0, −0.5) (one valley, 0.15 eV lower). Here k is in the reciprocal axes of the conventional cell. Valleys with a barrier of under 15 meV between them count as one.", "At 900 K and light doping, the undoped crystal's own electrons and holes shrink the second set's values, which then hang on the gap.", "The undoped values hang on the gap, and the coefficient above all on the assumption that electrons and holes have the same relaxation time. At 900 K they hold only for a perfect crystal, since a real one's defects can outnumber so few carriers. At 900 K the coefficient can be tens of μV/K off, since the sums count no state over 18 kT from the Fermi level. At 300 and 600 K the gap is too wide for the sums to give them.", "The highest power factor is sought among the dopings of 10¹⁷ to 10²¹ per cm³ that give the coefficient the carriers' own sign, and leave the Fermi level within 0.5 eV of the gap. At 300, 600 and 900 K it is still rising at one of those limits."]}, "run_times": {"this_property": ["r²SCAN+SOC single point with band energies, 3 runs (10 atoms, 80 k-points): from 7 s (bands at 89 k-points) to 16 s (bands at 290 k-points) on 16 vCPUs, summing to 34 s.", "BoltzTraP2, band interpolation and Boltzmann transport (10 atoms, 7 bands, 361 irreducible k-points): 8 s on 4 vCPUs (AMD EPYC).", "BoltzTraP2, band interpolation and search for valleys (10 atoms, 7 bands, 361 irreducible k-points): 4 s on 4 vCPUs (AMD EPYC).", "Together these used 9.9 vCPU-minutes."]}}